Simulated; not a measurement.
{"formula": "SrCaMg4Pt2", "space_group": "Amm2", "property": "electric field gradients and quadrupole couplings", "method": {"name": "r²SCAN", "program": "dft", "known_error": "These runs use's own PAW data, which differ from the ground state's."}, "notes": ["The gradients are for atoms at rest. Vzz is the tensor's principal value of largest size. A coupling is the size of eQVzz/h, for the isotope's tabulated quadrupole moment Q (Stone, IAEA, INDC(NDS)-0833, 2021). A site's number counts its element's sites in the structure's order.", "Spin–orbit coupling is left out, which can move the gradients at and beside Pt. In our tests it moved some heavy elements' by next to nothing, and Bi's in Bi₂Se₃ by over half."], "caution": "Some of these results are doubtful; see the notes after them.", "values": {"sites": {"Sr": {"Vzz_1e21_V_per_m2": 6.03, "asymmetry": 0.86, "isotope": "87Sr", "quadrupole_coupling_size_MHz": 44.4, "highest_NQR_line_MHz": 6.94}, "Ca": {"Vzz_1e21_V_per_m2": 3.19, "asymmetry": 0.84, "isotope": "43Ca", "quadrupole_coupling_size_MHz": 3.15, "highest_NQR_line_MHz": 0.624}, "Mg1": {"Vzz_1e21_V_per_m2": 1.41, "asymmetry": 0.85, "isotope": "25Mg", "quadrupole_coupling_size_MHz": 6.79, "highest_NQR_line_MHz": 1.84}, "Mg2": {"Vzz_1e21_V_per_m2": 1.35, "asymmetry": 0.48, "isotope": "25Mg", "quadrupole_coupling_size_MHz": 6.47, "highest_NQR_line_MHz": 1.86}, "Pt1": {"Vzz_1e21_V_per_m2": 13.1, "asymmetry": 0.78, "Vzz_axis": "along c"}, "Pt2": {"Vzz_1e21_V_per_m2": -5.72, "asymmetry": 0.0, "Vzz_axis": "along a"}}}, "structure": {"cell": {"a": 8.092, "b": 4.294, "c": 10.95}, "sites": [["Sr", "2a", 0, 0, 0], ["Ca", "2b", 0.5, 0, 0.109], ["Mg", "4c", 0.1937, 0, 0.7184], ["Mg", "4c", 0.3138, 0, 0.3896], ["Pt", "2a", 0, 0, 0.2842], ["Pt", "2b", 0.5, 0, 0.8234]], "relaxed_in": "r²SCAN", "starting_structure": "a calculated one from the Open Quantum Materials Database"}, "ground_state": {"method": "r²SCAN", "program": "dft", "energy_above_hull_meV_per_atom": 10, "magnetic_order": "none"}, "notes_on_the_results": {"notes": ["At Pt2, a coarser mesh of k-points changes the gradient by 8%.", "By Löwdin's projections in the DFT code, Pt1's d orbitals hold 9.42 electrons, and dxy + dx²−y² − (dxz + dyz)/2 − dz² is +0.02, with z along the axis of Vzz; Pt2's d orbitals hold 9.45 electrons, and dxy + dx²−y² − (dxz + dyz)/2 − dz² is −0.01, with z along the axis of Vzz. These counts move charge from anions to cations, so they compare only between sites with like neighbours, and to about 0.03 electron. A positive imbalance makes Vzz more positive, but uneven p orbitals, which aren't counted, often outweigh it.", "The gradient at Pt1 and Pt2 is what is left of large parts that cancel.", "At Sr, Ca, Mg1 and Mg2, a coarser mesh of k-points may change the gradient by up to a quarter, or by 0.04 × 10²¹ V/m² where it is small.", "We haven't compared a gradient at Pt1 and Pt2 with measurement, so the known error doesn't cover it.", "Where the asymmetry is near 1, Vzz's sign and axis say little."]}, "run_times": {"this_property": ["r²SCAN single point with electric field gradients (8 atoms, 2,000 k-points): 3.5 min on 4 vCPUs (Intel Xeon).", "r²SCAN single point with electric field gradients on a coarser k-mesh as a check (8 atoms, 1,024 k-points): 46 s on 4 vCPUs (Intel Xeon).", "r²SCAN single point (8 atoms, 432 k-points): 41 s on 4 vCPUs (AMD EPYC).", "Together these used 20 vCPU-minutes."]}}